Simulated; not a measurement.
{"formula": "TlUBr6", "space_group": "Cc", "property": "magnetic ground state among collinear orders", "method": {"name": "r²SCAN+rVV10", "program": "dft", "known_error": "On compounds of Ce, Yb and the actinides in our tests, it told rightly whether a magnet has a net moment or is an antiferromagnet in 29 of 41, and gave moments to 30 of 43 that have no magnetic order. Its competing phases and elements may have used any of our builds. Put on one zero, their energies agreed within 0.13 meV per atom in nine of ten, but about one magnetic run in fifty ended in another state."}, "notes": ["The moments are spins alone, and a site's is that within a sphere whose radius is about 0.4 of its atom's shortest bond.", "A label such as Br1 counts that element's sites, in the structure's order.", "The values with spin–orbit coupling rest on a further run, with no atom moved and the spins started along c. All the others leave it out. A small change in an actinide's spin doesn't show that the coupling matters little.", "A partly filled 5f shell has several states in r²SCAN, and a calculation can end in one that is up to 0.1 eV per atom above the lowest, with another gap and another ranking of the magnetic orders.", "The moments on uranium are the spins alone, without the orbital moment, which opposes the spin and is usually as large or larger. The real moments on uranium, and their order, may be quite different, or they may vanish.", "r²SCAN puts the filled 5f levels of uranium too high and the empty ones too low, so the real gap may be much wider than r²SCAN's, as it was by 1.5 to 2 eV in our tests of three dioxides.", "With spin–orbit coupling a gap in r²SCAN+rVV10 is usually too narrow, so it needn't be nearer the real one than the gap without."], "caution": "Some of these results are doubtful; see the notes after them.", "values": {"magnetic_order": "antiferromagnetic", "kind_of_order_is_decided_in_this_method": false, "net_moment_μB_per_formula_unit": 0.0, "site_moments_μB": {"U": [1.2, -1.2], "Br1": [0.05, -0.05], "Br2": [0.04, -0.04], "Br3": [0.04, -0.04], "Br4": [0.04, -0.04], "Br5": [0.05, -0.05], "Br6": [0.04, -0.04]}, "with_spin_orbit": {"sizes_of_spin_moments_μB": {"U": 1.09}}, "without_it_on_the_same_k_points": {"sizes_of_spin_moments_μB": {"U": 1.2}}, "list_of_orders": [{"order": "spins opposed in none of the U–U pairs at 6.59 Å and 2/3 at 7.48 Å", "energy_meV_per_magnetic_atom": -0.6}, {"order": "spins opposed in all of the U–U pairs at 6.59 Å and 2/3 at 7.48 Å", "energy_meV_per_magnetic_atom": -0.5}, {"order": "spins opposed in half of the U–U pairs at 6.59 Å and 2/3 at 7.48 Å", "energy_meV_per_magnetic_atom": -0.5}, {"order": "the ground state's order (spins opposed in all of the U–U pairs at 6.59 Å and none at 7.48 Å)", "energy_meV_per_magnetic_atom": -0.4}, {"order": "parallel spins", "energy_meV_per_magnetic_atom": 0}]}, "structure": {"cell": {"a": 7.482, "b": 12.94, "c": 12.617, "beta": 102.5}, "sites": [["Tl", "4a", 0, 0.0947, 0], ["U", "4a", 0.0284, 0.4269, 0.0876], ["Br", "4a", 0.0525, 0.4029, 0.4694], ["Br", "4a", 0.1984, 0.3174, 0.9566], ["Br", "4a", 0.2048, 0.1211, 0.4572], ["Br", "4a", 0.3576, 0.4688, 0.2181], ["Br", "4a", 0.3538, 0.0453, 0.2061], ["Br", "4a", 0.4878, 0.242, 0.703]], "relaxed_in": "r²SCAN+rVV10", "starting_structure": "a guess, made by putting other elements into another crystal's structure, and relaxing or resizing it with learned potentials"}, "ground_state": {"method": "r²SCAN+rVV10", "program": "dft", "energy_above_hull_meV_per_atom": 0}, "notes_on_the_results": {"notes": ["By their coarse meshes of k-points, the list's energies can be several meV off.", "The lowest orders that were compared lie within 1 meV per magnetic atom of each other, so in this method the crystal would order only below about 10 K, if at all, unless other pairs of spins couple more strongly.", "The crystal's relaxation moved far from the starting structure.", "The crystal's strongest bonds, judged by their lengths, formed layers before its relaxation, and now form a three-dimensional network.", "The magnetic order is undecided, since the lowest states are too close to rank with confidence. One of them has a net moment of 1.0 μB per formula unit, and the values are for another. Spins are opposed in all of the U–U pairs at 6.59 Å and in none at 7.48 Å. The spins form alternating (001) layers, 6.2 Å apart. With its spins parallel, the net moment is 1.00 μB per formula unit, which counts the spin outside the spheres too.", "This is the lowest state found from 14 collinear starts. The list's distances and energies, per U, are from rougher runs with fewer k-points, on the structure relaxed from parallel spins. With the full k-points, and relaxed only where that promised a gain, this state lies 0.4 meV per U below parallel spins. Relaxing this order promised next to no gain, so its structure is the one to which the parallel start relaxed. The order that is lowest in the list has no final run to set against this one, so the pattern of the opposed spins is in doubt. In the rougher runs, an opposed order at −0.5 meV per U has a gap in r²SCAN+rVV10 that is 0.07 eV wider than parallel spins'. The list leaves out further states, from −0.2 up."]}}